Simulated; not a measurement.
{"formula": "BeO", "space_group": "P6_3mc", "property": "the gap, split-off energies, and Rashba and valley splittings of an insulator", "method": {"name": "a study of the band edges with spin–orbit coupling, starting from the crystal as relaxed in r²SCAN", "program": "dft", "settings": {"functional": "r2SCAN"}, "run_in": "r²SCAN with spin–orbit coupling", "as_run": ["The DFT code calculated the crystal again in r²SCAN with spin–orbit coupling, self-consistently and with no atom moved."], "in_general": "The DFT code finds the band edges self-consistently with spin–orbit coupling, on the ground state's structure. A Rashba or other linear coefficient is half the slope at which the spins' branches part, from where time reversal joins them. In r²SCAN, split-off energies lie typically 5% under the measurements in Carrier and Wei (arXiv:cond-mat/0403409). One giant Rashba splitting matches Sakano's photoemission (arXiv:1205.3005). The gaps are too narrow. The DFT code gives the levels and spins. Our own scripts take their differences and slopes, and take the crystal field out of a split-off energy by Hopfield's model."}, "notes": ["The DFT code calculated the crystal again in r²SCAN with spin–orbit coupling, self-consistently and with no atom moved."], "values": {"band_gap_with_spin–orbit_coupling_in_r²SCAN_in_eV": 8.55, "split-off_energy_of_the_valence_edge_in_r²SCAN_in_eV": null, "spin_splitting_at_the_valence_edge_in_r²SCAN_in_meV": 0, "linear_coefficient_of_the_valence_edge's_spin_splitting_in_r²SCAN_in_eV_Å": 0.03, "share_of_Rashba's_pattern_in_the_valence_edge's_spins_in_r²SCAN_in_%": 0, "share_of_the_valence_edge's_spins_on_one_axis_in_r²SCAN_in_%": null, "overall_share_of_the_valence_edge's_spins_on_one_axis_in_r²SCAN_in_%": null, "split-off_energy_of_the_conduction_edge_in_r²SCAN_in_eV": null, "spin_splitting_at_the_conduction_edge_in_r²SCAN_in_meV": 0, "linear_coefficient_of_the_conduction_edge's_spin_splitting_in_r²SCAN_in_eV_Å": 0.0, "share_of_Rashba's_pattern_in_the_conduction_edge's_spins_in_r²SCAN_in_%": 0, "share_of_the_conduction_edge's_spins_on_one_axis_in_r²SCAN_in_%": null, "overall_share_of_the_conduction_edge's_spins_on_one_axis_in_r²SCAN_in_%": null, "valley_splitting_of_the_valence_edge_in_r²SCAN_in_meV": 0}, "structure": {"cell": {"a": 2.69, "c": 4.37}, "sites": [["Be", "2b", "1/3", "2/3", 0], ["O", "2b", "1/3", "2/3", 0.3777]], "relaxed_in": "r²SCAN", "starting_structure": "a measured one from the Crystallography Open Database"}, "notes_on_the_results": {"notes": ["Band gap with the coupling: 8.55 eV, direct, at Γ, against 8.55 eV without it.", "Without the coupling, the valence edge at Γ has three levels within 41 meV. With it, the second pair of levels there lies 34 meV lower than the first, and the third 64 meV lower. The closest fit to one threefold level has a split-off energy of 37 meV. That doesn't count as a value, since unrelated levels can fit so small an energy by chance.", "Without the coupling, the conduction edge isn't a threefold level that lies clear of the other bands, so it gets no split-off energy.", "Spins at the valence edge: the band's two branches lie within 1 meV of each other. Near Γ they have no splitting that is linear in k, or one with a coefficient under 0.05 eV Å.", "Spins at the conduction edge: the band's two branches lie within 1 meV of each other. Near Γ they have no splitting that is linear in k, or one with a coefficient under 0.05 eV Å."]}, "run_times": {"this_calculation": ["r²SCAN+SOC single point with band energies (4 atoms, 486 k-points, with a search for the band edges over many further k-points): 5 s on 4 vCPUs (Intel Xeon)."]}}